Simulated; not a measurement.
{"property": "core-level binding energies and their shifts (XPS)", "surface": "bare cubic TaN(100), distorted", "species": "HF (hydrogen fluoride), after a reaction on the surface. It is split into F (bonded to the surface's Ta) and H (bonded to the surface's Ta). Within the adsorbate 1 F–H bond opened.", "series": ["Core levels of the products of the adsorption of the hydrides of C, N, O and F on bare cubic TaN(100), distorted, changing the element", "Core levels of the products of the adsorption of the hydrogen halides on bare cubic TaN(100), distorted, changing the halogen", "Core levels of the products of the adsorption of fluorinating gases on bare cubic TaN(100), distorted, changing the gas", "Core levels of the products of the adsorption of HF on the bare (100) faces of cubic nitrides and carbides, changing the compound"], "slab": "The slab was cut from the bulk crystal, with 3 atomic layers. The lowest is held at the bulk's places. The best arrangements from annealing with the learned potential PET-MAD-S were at most 0.01 eV lower in DFT. Here its cell has 48 Ta, 48 N, F and H in all, on 1.54 nm², which makes 0.65 of the added species per nm². Real cubic TaN has vacancies. This perfect, thin slab distorts, which lifts one top N in four and lowers the energy by about 0.17 eV for each top Ta. That pattern is this cell's, not a measured one, and an adsorbate can change it. The clean face is metastable, as a rearranged form of a slab of 64 atoms lies about 0.9 eV lower in r²SCAN+rVV10.", "definition": "A binding energy is the energy that takes one electron out of that atom's core shell, with the other electrons relaxed and the nuclei held, as in the main line of an X-ray photoelectron spectrum (XPS). It counts from the Fermi level. For a shift from a gas, the clean face's work function is added. A shift is this line less the other, so that a positive one is a higher binding energy. Its initial-state part is the change in the depth of the shell's Kohn–Sham level without a hole, and its final-state part is the rest, which is negative where the hole is better screened. Satellites, multiplets and vibrations are left out.", "method": "Plane-wave PAW DFT in VASP 6.6.1, in r²SCAN, RPBE and PBEsol, all on that one structure, with a cutoff of 450 eV, real-space projectors, Gaussian smearing of 0.15 eV, a Γ-centred 3×3 mesh, and the Coulomb kernel cut off across the vacuum. The PAW files are Ta_pv, N_GW, F and H. Each energy is the difference of two self-consistent total energies, with and without the hole (ΔSCF). The hole is spherical and has no spin, and the rest of the core is frozen. The runs have no spin. The electron goes to the Fermi level. Our own classical correction, for a charge and its mirror image with the calculated dipole, takes out the repulsion of the hole's periodic images. Charges are Bader's, from critic2, and count the hole's own. They're only a rough guide to a shift, since a hole makes its atom's basin swell, and the border between two atoms of one element moves easily. So a species' gain of Bader electrons overstates what the hole draws from the slab, most of all where its atom is bonded to the surface. A bond here is a distance within about 0.4 Å of the sum of two covalent radii.", "scale": "The calculation gives only differences, so each functional is made to match one measured line of each element, which no shift depends on: F 1s at 694.31 eV in HF gas (as given by Beach, 1985); Ta 4f7/2 at 21.6 eV from the Fermi level in tantalum (as given by the X-Ray Data Booklet); N 1s at 405.52 eV in NH3 gas (as given by Jana and Herbert, 2023).", "known_errors": "Our lab check was on faces of metals, clean and with atoms or small molecules. r²SCAN missed 19 measured shifts of the substrate's own top atoms by 0.07 eV on average, or 20% of their mean size (RPBE by 0.06 eV and PBEsol by 0.06 eV), and by 0.1 at most, and had the right sign in 15 of the 15 of 0.2 eV or more. It missed 34 binding energies by 0.20 eV on average, or 0.05% (RPBE by 0.26 eV and PBEsol by 0.27 eV), and by 0.7 at most. In a change of those from one species or surface to another it missed by 0.29 eV, or 23% of the changes' mean size. That met our own marks. It had no case like this one, with such a species on this sort of substrate, so these values' errors may be larger. The scale of Ta is set in a metallic crystal, and carries over to other materials less well. On such scales r²SCAN's binding energies of gases were off from measurements by -0.1 to +0.1 eV for Sn, -1.2 to -0.3 eV for Ti, -1.1 to -0.3 eV for Cr, +0.3 to +0.4 eV for Fe and +0.2 to +0.9 eV for Co (at most 0.3%), and no other element was tested. A distance between such a line and another element's has that error too, and shifts between like compounds should be surer. On the molecules by which we chose the PAW files, r²SCAN's shifts differed on average from those of all-electron PySCF, whose whole core relaxes, by 0.03 eV for F (3%; 8 molecules; 0.01 eV in the final-state part alone), 0.19 eV for Ta (6%; 3 molecules; 0.07 eV in the final-state part alone) and 0.04 eV for N (1%; 8 molecules; 0.02 eV in the final-state part alone). In tests on Al, Cu or Ru, a line moved by 0.02 eV on average and 0.07 at most with the holes twice as far apart, at the same coverage (6 holes, in PBEsol); by 0.01 eV on average and 0.02 at most with a finer k-mesh (6 holes, in PBEsol); by 0.04 eV on average and 0.14 at most with a cutoff of 600 eV and exact projectors (6 holes, in r²SCAN). At the top of a tall species the holes' distance moved one by 0.11 eV. No thicker slab of a metal was tested. No shift of a surface species from a free molecule was checked against measurements, and such a one also has the error of the face's vacuum level. The lines are for this coverage, and include the field of the species in the other cells. In three PBEsol tests outside metals, a quarter of the coverage moved a line by 0.14 to 0.37 eV, or 14 to 27% of the species' change to the vacuum level. A line also depends on its structure: bonds 0.02 Å shorter moved one molecule's Hf 4f by 0.22 eV.", "substrate": {"about": "Its own lines are of a hole in a supercell of 128 atoms of the bulk crystal, at the slab's calculated lattice. The scales' crystals have lattices of their own, so even a pure metal's line can differ a little from the one that sets its scale.", "doubt": "Ta's levels in the clean slab's middle lie 0.8 eV higher than the bulk's, from the Fermi level in r²SCAN. So the slab is probably too thin, or too distorted, and its lines and shifts may be off by as much.", "binding_energy_eV": {"Ta 4f7/2": {"r²SCAN": 24.02, "RPBE": 23.92, "PBEsol": 23.89}, "N 1s": {"r²SCAN": 398.42, "RPBE": 398.45, "PBEsol": 398.64}}, "clean_face's_work_function_eV": {"r²SCAN": 3.28, "RPBE": 3.18, "PBEsol": 3.49}, "work_function_with_the_species_in_r²SCAN_eV": 3.76}, "lines": [{"line": "F 1s", "atom": "F1", "which_is": "F, bonded to Ta of the surface", "atoms_like_it_with_itself": 1, "bond_lengths_ang": {"surface Ta": [1.9]}, "height_over_the_clean_face's_outermost_heavy_atom_ang": 1.4, "binding_energy_eV": {"r²SCAN": 684.29, "RPBE": 684.26, "PBEsol": 684.27}, "shifts": [{"from": "free HF's F bonded to H", "eV": {"r²SCAN": -6.74, "RPBE": -6.87, "PBEsol": -6.55}, "initial-state_part_in_r²SCAN_eV": -1.76, "final-state_part_in_r²SCAN_eV": -4.98}], "in_r²SCAN": {"bader_charge_without_and_with_the_hole_e": [-0.69, 0.0], "species'_gain_of_bader_electrons_with_the_hole": 0.31, "correction_for_the_hole's_images_already_included_eV": -0.02}}, {"line": "Ta 4f7/2", "atom": "Ta2", "which_is": "surface Ta bonded to 5 N, and to F of the species", "atoms_like_it_with_itself": 1, "bond_lengths_ang": {"N": [2.19, 2.21, 2.23, 2.31, 2.34], "species F": [1.9]}, "height_over_the_clean_face's_outermost_heavy_atom_ang": -0.5, "binding_energy_eV": {"r²SCAN": 24.35, "RPBE": 24.16, "PBEsol": 24.12}, "shifts": [{"from": "the substrate's own line", "eV": {"r²SCAN": 0.33, "RPBE": 0.25, "PBEsol": 0.22}, "initial-state_part_in_r²SCAN_eV": 0.14, "final-state_part_in_r²SCAN_eV": 0.19}], "in_r²SCAN": {"bader_charge_without_and_with_the_hole_e": [2.17, 1.69], "correction_for_the_hole's_images_already_included_eV": 0.0}}, {"line": "Ta 4f7/2", "atom": "Ta3", "which_is": "surface Ta bonded to H and 5 N", "atoms_like_it_with_itself": 1, "bond_lengths_ang": {"H": [1.78], "N": [2.14, 2.21, 2.25, 2.27, 2.36]}, "height_over_the_clean_face's_outermost_heavy_atom_ang": -0.5, "binding_energy_eV": {"r²SCAN": 23.78, "RPBE": 23.6, "PBEsol": 23.53}, "shifts": [{"from": "the substrate's own line", "eV": {"r²SCAN": -0.24, "RPBE": -0.32, "PBEsol": -0.36}, "initial-state_part_in_r²SCAN_eV": -0.38, "final-state_part_in_r²SCAN_eV": 0.14}], "in_r²SCAN": {"bader_charge_without_and_with_the_hole_e": [1.97, 1.43], "correction_for_the_hole's_images_already_included_eV": 0.0}}], "agreement_of_the_functionals": {"shifts_whose_sign_they_agree_on": 3, "shifts_whose_sign_they_disagree_on": 0, "their_mean_span": "0.18 eV, or 8% of the shifts' mean size"}, "clean_face's_top_atoms'_binding_energies_in_r²SCAN_eV": ["Ta bonded to 5 N, 0.7 Å deep: 23.85"], "structure": {"about": "In Å, with z along the outward normal. The atoms with lines are numbered, and the rest of the species and the slab's nearest atoms follow.", "cell_ang": [[12.409, 0.0, 0.0], [0.0, 12.409, 0.0], [0.0, 0.0, 17.0]], "atoms": ["F1 0.00 0.00 0.00", "Ta2 0.19 0.01 -1.89", "Ta3 3.17 -0.08 -1.94", "H 3.24 -0.22 -0.17", "N 1.77 1.52 -1.69", "N 1.63 -1.66 -1.84", "N -1.47 1.48 -2.01", "N 4.77 -1.66 -1.96", "N 4.81 1.48 -1.99", "N 0.13 -0.24 -4.18", "N -1.45 -1.64 -2.00", "N 3.21 0.13 -4.29", "Ta 1.54 1.44 -4.01", "Ta 0.20 2.91 -2.11", "Ta 1.83 -1.61 -4.11", "Ta 4.55 -1.60 -4.16", "Ta -1.29 1.47 -4.21", "Ta 3.15 3.07 -2.13", "Ta 3.11 -3.28 -2.11", "Ta 4.96 1.47 -4.17", "Ta 6.45 -0.15 -2.11", "Ta -3.10 -0.19 -2.10", "Ta -1.57 -1.60 -4.21", "Ta 0.25 -3.31 -2.10"]}, "run_times": ["the ground state of a slab in VASP, in PBEsol and then RPBE and then r²SCAN (98 atoms): 1,712 s on 16 vCPUs (AMD EPYC).", "a core hole of a slab in VASP, in PBEsol and then RPBE and then r²SCAN, 3 runs (98 atoms): 1,536 to 2,578 s each on 16 vCPUs (AMD EPYC)."]}